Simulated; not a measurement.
{"formula": "C9H9NO3S", "space_group": "P-1", "property": "electric field gradients and quadrupole couplings", "method": {"name": "r²SCAN+rVV10", "program": "dft", "known_error": "In our tests on 74 crystals, 83 quadrupole couplings of various elements lay typically 10% from the measured ones, and within 25% four times in five, though small ones can be far off."}, "notes": ["The gradients are for atoms at rest. Vzz is the tensor's principal value of largest size. A coupling is the size of eQVzz/h, for the isotope's tabulated quadrupole moment Q (Stone, IAEA, INDC(NDS)-0833, 2021). A site's number counts its element's sites in the structure's order.", "Our tests had no ²H, and no ¹⁴N in a molecule. Where water or a CH₃, NH₃ or NH₄ group turns, a measured coupling is an average, and can be far smaller.", "The remaining notes are on the crystal's structure and ground state.", "In a crystal of molecules, the gap in r²SCAN+rVV10 was typically 35 to 45% narrower than by G₀W₀ in our tests."], "values": {"sites": {"C1": {"Vzz_1e21_V_per_m2": 2.15, "asymmetry": 0.43}, "C2": {"Vzz_1e21_V_per_m2": 3.76, "asymmetry": 0.19}, "C3": {"Vzz_1e21_V_per_m2": 4.3, "asymmetry": 0.23}, "C4": {"Vzz_1e21_V_per_m2": 1.38, "asymmetry": 0.7}, "C5": {"Vzz_1e21_V_per_m2": -3.02, "asymmetry": 0.23}, "C6": {"Vzz_1e21_V_per_m2": 3.43, "asymmetry": 0.21}, "C7": {"Vzz_1e21_V_per_m2": 2.24, "asymmetry": 0.41}, "C8": {"Vzz_1e21_V_per_m2": 2.96, "asymmetry": 0.12}, "C9": {"Vzz_1e21_V_per_m2": 3.7, "asymmetry": 0.07}, "H1": {"Vzz_1e21_V_per_m2": 2.63, "asymmetry": 0.02, "isotope": "2H", "quadrupole_coupling_size_MHz": 0.182, "highest_NQR_line_MHz": 0.137}, "H2": {"Vzz_1e21_V_per_m2": 2.76, "asymmetry": 0.08, "isotope": "2H", "quadrupole_coupling_size_MHz": 0.191, "highest_NQR_line_MHz": 0.147}, "H3": {"Vzz_1e21_V_per_m2": 2.71, "asymmetry": 0.08, "isotope": "2H", "quadrupole_coupling_size_MHz": 0.187, "highest_NQR_line_MHz": 0.144}, "H4": {"Vzz_1e21_V_per_m2": 2.72, "asymmetry": 0.03, "isotope": "2H", "quadrupole_coupling_size_MHz": 0.188, "highest_NQR_line_MHz": 0.142}, "H5": {"Vzz_1e21_V_per_m2": 2.9, "asymmetry": 0.03, "isotope": "2H", "quadrupole_coupling_size_MHz": 0.2, "highest_NQR_line_MHz": 0.152}, "H6": {"Vzz_1e21_V_per_m2": 2.84, "asymmetry": 0.09, "isotope": "2H", "quadrupole_coupling_size_MHz": 0.196, "highest_NQR_line_MHz": 0.152}, "H7": {"Vzz_1e21_V_per_m2": 2.68, "asymmetry": 0.09, "isotope": "2H", "quadrupole_coupling_size_MHz": 0.185, "highest_NQR_line_MHz": 0.143}, "H8": {"Vzz_1e21_V_per_m2": 2.84, "asymmetry": 0.05, "isotope": "2H", "quadrupole_coupling_size_MHz": 0.197, "highest_NQR_line_MHz": 0.15}, "H9": {"Vzz_1e21_V_per_m2": 2.8, "asymmetry": 0.04, "isotope": "2H", "quadrupole_coupling_size_MHz": 0.193, "highest_NQR_line_MHz": 0.147}, "O1": {"Vzz_1e21_V_per_m2": -17.4, "asymmetry": 0.22, "isotope": "17O", "quadrupole_coupling_size_MHz": 10.8, "highest_NQR_line_MHz": 3.2}, "O2": {"Vzz_1e21_V_per_m2": 12.1, "asymmetry": 0.14, "isotope": "17O", "quadrupole_coupling_size_MHz": 7.48, "highest_NQR_line_MHz": 2.23}, "O3": {"Vzz_1e21_V_per_m2": 11.6, "asymmetry": 0.13, "isotope": "17O", "quadrupole_coupling_size_MHz": 7.17, "highest_NQR_line_MHz": 2.14}, "N": {"Vzz_1e21_V_per_m2": -11.2, "asymmetry": 0.11, "Vzz_axis": "at 81° to its shortest bond (to C)", "isotope": "14N", "quadrupole_coupling_size_MHz": 5.51, "highest_NQR_line_MHz": 4.28}, "S": {"Vzz_1e21_V_per_m2": 5.23, "asymmetry": 0.35, "isotope": "33S", "quadrupole_coupling_size_MHz": 8.77, "highest_NQR_line_MHz": 4.48}}}, "structure": {"cell": {"a": 7.27, "b": 8.4, "c": 8.632, "alpha": 67.74, "beta": 69.79, "gamma": 65.26}, "sites": [["C", "2i", 0.1704, 0.2425, 0.4262], ["C", "2i", 0.1951, 0.9964, 0.1126], ["C", "2i", 0.201, 0.4162, 0.2937], ["C", "2i", 0.2374, 0.4303, 0.1115], ["C", "2i", 0.2455, 0.2906, 0.0534], ["C", "2i", 0.2638, 0.5908, 0.9905], ["C", "2i", 0.2758, 0.3181, 0.8773], ["C", "2i", 0.2937, 0.6174, 0.8171], ["C", "2i", 0.2996, 0.4796, 0.7611], ["H", "2i", 0.0066, 0.2538, 0.4604], ["H", "2i", 0.0602, 0.0666, 0.0548], ["H", "2i", 0.1678, 0.8844, 0.2234], ["H", "2i", 0.2214, 0.2173, 0.5407], ["H", "2i", 0.2623, 0.6931, 0.0388], ["H", "2i", 0.2828, 0.2125, 0.8308], ["H", "2i", 0.3313, 0.9422, 0.0185], ["H", "2i", 0.3144, 0.7422, 0.7257], ["H", "2i", 0.3242, 0.4973, 0.625], ["O", "2i", 0.1901, 0.5383, 0.3436], ["O", "2i", 0.2522, 0.8943, 0.4528], ["O", "2i", 0.4697, 0.9682, 0.6993], ["N", "2i", 0.221, 0.1269, 0.1698], ["S", "2i", 0.3127, 0.0509, 0.3458]], "relaxed_in": "r²SCAN+rVV10", "starting_structure": "a measured one from the Crystallography Open Database"}, "ground_state": {"method": "r²SCAN+rVV10", "program": "dft", "energy_above_hull_meV_per_atom": 250, "magnetic_order": "none"}, "notes_on_the_results": {"notes": ["By Löwdin's projections, N's p orbital along the axis of Vzz holds 1.69 electrons, and the two across it 1.19 each on average. These counts move charge from anions to cations, so they compare only between sites with like neighbours, and to about 0.03 electron. In our tests such counts followed large changes of a gradient, but not always those of about 10%.", "The remaining notes are on the crystal's structure and ground state.", "Its volume ends 6% smaller than in the measured structure from which it began. The calculation leaves out thermal and zero-point expansion."]}, "run_times": {"this_property": ["r²SCAN+rVV10 single point with electric field gradients (46 atoms, 100 k-points): 27 s on 16 vCPUs (Intel Xeon).", "r²SCAN+rVV10 single point (46 atoms, 100 k-points): 26 s on 16 vCPUs (AMD EPYC).", "Together these used 14 vCPU-minutes."]}}